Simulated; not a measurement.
{"property": "adsorption energy", "adsorbate": "HCHO", "adsorbate_name": "formaldehyde", "adsorbate_formula": "CH2O", "surface": "bare TiN(100)", "series": ["Adsorption of aldehydes and ketones on bare TiN(100), changing the groups on the carbonyl", "Adsorption of HCHO on the metals, nitrides and oxides that meet in selective deposition, changing the surface"], "definition": "The energy of the slab with one adsorbate, less those of the relaxed clean slab and the free adsorbate, so that a negative one means binding. It has no zero-point, thermal or spin–orbit term.", "method": "Plane-wave PAW DFT, with a dipole correction and Gaussian smearing of 0.2 eV, extrapolated to none. r²SCAN+rVV10 relaxed the slabs at a cutoff of 570 eV with a shifted 2×2 mesh, and their energies are single points with a Γ-centred 3×3 mesh. rev-vdW-DF2, vdW-DF2 and RPBE each relaxed the lowest structure and its references again, with no search of its own (so a looser form may be lower in it) and with the slab scaled to its own lattice, at 510 eV (570 for vdW-DF2). The free adsorbate is in a box, at Γ with 0.01 eV of smearing. The DFT code's cutoffs are the middle of a smooth edge, and its single points have its search for lower electronic states. The slab's runs have no spin.", "slab": "The slab was cut from the bulk crystal, with 4 atomic layers. The lowest 2 are held at the bulk's places. Its cell has 52 Ti and 52 N, and one adsorbate on one side, which is 0.86 per nm².", "search": "The learned potential PET-MAD with D3 and another learned potential proposed poses from 208 starts and 48 further moves. DFT took a few steps in 9 trials, and went on to relax 3. The search was for the whole molecule, and didn't look for its reactions, whose products may lie much lower. Starts were put in contact, so a barrier may lie between the gas and a structure here.", "known_errors": "Against 5 measured energies of small molecules on RuO₂, IrO₂ and TiN, r²SCAN+rVV10 failed our check. It missed them by 0.47 eV on average (41% of their mean), mostly binding too strongly. The other methods' errors in the energies were 31% in rev-vdW-DF2, 17% in vdW-DF2 and 36% in RPBE. Against the RPA on its own structures, on Cu, Ru, Mo and TiN, r²SCAN+rVV10 bound molecules more strongly by 0.42 eV on average (44%, in 38 cases), and atoms and radicals by 0.45 eV (12%, in 17). rev-vdW-DF2 did so by 21% and 13%. In 70 random cases, two searches that were at least as thorough as this one differed by over 0.05 eV in five (by up to 1.2 eV, or about 50%), and in a sixth only one of them found a minimum with the molecule whole. So a lower structure is missed in a few per cent or more. In 25 cases, 1.3 to 2 times the area moved the energy by 0.02 eV on average (1%), and 0.19 at most. On ten metallic faces two more held layers moved CO's and O's energies by 0.06 eV on average (2%), and by 0.13 at most. ", "adsorption_energy_eV": {"r²SCAN+rVV10": -1.67, "rev-vdW-DF2": -1.28, "vdW-DF2": -1.3, "RPBE": -0.69}, "agreement": "The 4 functionals agree on the sign. They span 0.98 eV, or 59% of r²SCAN+rVV10's value.", "log10_of_the_desorption_rate_per_s": {"about": "Only an estimate, which takes the binding energy for the barrier. Its prefactor of 1e15 per second is assumed, and could be off by two or three powers of ten. Each 0.1 eV of error in the energy is about another, and r²SCAN+rVV10 mostly binds too strongly, so the true rate is probably higher, and may lie outside the range. A reaction may come first.", "150 °C": {"r²SCAN+rVV10": -5, "range_over_the_functionals": [-5, 7]}, "300 °C": {"r²SCAN+rVV10": 0, "range_over_the_functionals": [0, 9]}}, "in_r²SCAN+rVV10": {"geometry": {"about": "A bond here is a distance within 0.4 Å of the sum of two covalent radii, or 0.3 Å with H.", "binding": "Its O is bonded to 1 Ti of the surface; its C is bonded to 1 Ti of the surface.", "bonds_to_the_surface": {"adsorbate O (which had bonds to 1 C) to surface Ti (which had 5 N among its neighbours)": {"ang": [1.82], "bond_index_ICOBI": [1.06]}, "adsorbate C (which had bonds to 2 H and 1 O) to surface Ti (which had 5 N among its neighbours)": {"ang": [2.24], "bond_index_ICOBI": [0.68]}}, "height_of_its_lowest_O_over_the_outermost_N_and_Ti_ang": 1.98, "its_most_changed_bonds_free_and_adsorbed_ang": {"C–O": [[1.198, 1.427]], "C–H": [[1.109, 1.101], [1.109, 1.101]]}, "angles_free_and_adsorbed_deg": {"at its bonded C": [[116.0, 122.0, 122.0], [107.7, 108.5, 108.5]]}, "largest_move_in_the_slab_but_for_H_ang": {"Ti": 0.35}, "shortest_distance_to_its_periodic_images_ang": 8.91}, "parts_of_the_energy_eV": {"straining_the_slab": 1.26, "straining_the_adsorbate": 2.4, "joining_the_two_in_those_shapes": -5.33}, "rVV10's_term_within_the_whole_eV": -0.18, "bader_charges_e": {"net_on_the_adsorbate's_atoms": -0.99, "at_its_closest_bonds_before_and_after": {"adsorbate O (which had bonds to 1 C)": [-1.14, -1.09], "adsorbate C (which had bonds to 2 H and 1 O)": [1.1, 0.16], "surface Ti (which had 5 N among its neighbours)": [1.84, 2.04]}}, "dipole_of_the_free_adsorbate_debye": 2.3, "work_function_clean_and_covered_eV": [2.78, 3.35], "d_band_centre_of_the_clean_site_from_the_fermi_level_eV": {"Ti": 0.83}, "vibrations": {"about": "Harmonic and unscaled. The slab is fixed but for atoms bonded to the adsorbate (unless 6.5 or more times as heavy as their partner), so some modes are partly the slab's. The zero-point change is with all of it fixed. The adsorbed list has only modes with over 12% of their kinetic energy on the adsorbate. Modes against the surface are rough, and those under 100 cm⁻¹ aren't listed.", "free_per_cm": [2906, 2856, 1813, 1530, 1265, 1194], "adsorbed_per_cm": [2972, 2916, 1425, 1176, 1139, 888, 600, 507, 415, 293, 279, 269, 224, 209, 195, 155, 149], "change_of_zero_point_energy_on_adsorption_eV": 0.06}, "other_relaxed_structures": [{"binding": "Its O is bonded to 1 Ti of the surface; its C is bonded to 1 N and 1 Ti of the surface; 1 of its H is bonded to 1 Ti of the surface.", "closest_bonds": ["adsorbate O (which had bonds to 1 C) to surface Ti (which had 5 N among its neighbours), 1.94 Å", "adsorbate C (which had bonds to 2 H and 1 O) to surface N (which had bonds to 5 Ti), 1.49 Å"], "energy_from_the_same_zero_eV": -1.14}], "structure": {"about": "In Å, from the slab's nearest atom, with z along the outward normal.", "cell_ang": [[10.77, 0.0, 0.0], [0.0, 10.77, 0.0], [0.0, 0.0, 23.0]], "adsorbate": ["C 1.69 -1.12 1.91", "O 0.51 -0.34 1.72", "H 2.41 -0.53 2.49", "H 1.42 -2.01 2.50"], "nearest_atoms_of_the_slab": ["Ti 0.00 0.00 0.00", "Ti 2.46 -1.64 -0.13", "N 0.38 -2.11 -0.31", "N 2.09 0.46 -0.31", "N -2.08 -0.41 -0.20", "N -0.42 2.08 -0.20", "N 4.54 -1.23 -0.19", "N 2.88 -3.72 -0.19", "Ti 4.14 0.84 -0.35", "Ti 0.81 -4.15 -0.35", "Ti -1.67 -2.48 -0.36", "Ti 1.65 2.50 -0.36"]}}, "as_the_other_functionals_relaxed_it": {"rev-vdW-DF2": {"lattice_longer_by_percent": 0.1, "bond_from_its_O_to_Ti_ang": 1.83}, "vdW-DF2": {"lattice_longer_by_percent": 2.5, "bond_from_its_O_to_Ti_ang": 1.85}, "RPBE": {"lattice_longer_by_percent": 1.2, "bond_from_its_O_to_Ti_ang": 1.85}}, "orbital_levels_from_the_vacuum_eV": {"about": "An empty level within 1.2 eV of the vacuum is left out.", "r²SCAN+rVV10": {"free_adsorbate": {"highest_filled": -6.51, "lowest_empty": -2.29}}}, "runs_below": "They are those on the slab with its adsorbate, and any that ran out of memory. The references' had like inputs, and are left out with their warnings. The first steps were stopped after six on purpose, which the DFT code can call a failure.", "run_times": ["relaxations with a learned potential, and not DFT (108 atoms): 23 s on one shared H100.", "search for poses with the learned potential PET-MAD-S 1.6.0 and D3 (108 atoms): 530 s on 16 vCPUs (Intel Xeon).", "r²SCAN+rVV10 first steps from several poses in the DFT code, 3 runs (108 atoms): 168 to 587 s each on 8 vCPUs (AMD EPYC).", "r²SCAN+rVV10 relaxation, 2 runs (108 atoms): 189 to 253 s each on 8 vCPUs (AMD EPYC).", "r²SCAN+rVV10 forces at displaced structures, for vibrations, in the DFT code (108 atoms): 2,110 s on 8 vCPUs (AMD EPYC).", "run in the DFT code that needed more memory: 437 s on 8 vCPUs (AMD EPYC).", "r²SCAN+rVV10 single point (108 atoms): 288 s on 16 vCPUs (AMD EPYC).", "r²SCAN+rVV10 single point (108 atoms): 449 s on 8 vCPUs (AMD EPYC).", "rev-vdW-DF2 relaxation (108 atoms): 88 s on 8 vCPUs (AMD EPYC).", "rev-vdW-DF2 single point (108 atoms): 95 s on 8 vCPUs (AMD EPYC).", "vdW-DF2 relaxation (108 atoms): 127 s on 8 vCPUs (AMD EPYC).", "vdW-DF2 single point (108 atoms): 105 s on 8 vCPUs (AMD EPYC).", "RPBE relaxation (108 atoms): 99 s on 8 vCPUs (AMD EPYC).", "RPBE single point (108 atoms): 100 s on 8 vCPUs (AMD EPYC)."]}